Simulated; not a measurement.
{"formula": "CoPtZn6", "space_group": "Fmmm", "property": "Bader charges", "method": {"name": "r²SCAN, with Bader's analysis of the density", "program": "our DFT code", "known_error": "In our tests on over 100 crystals, our DFT code's and VASP's mean charges of an element differed by 0.01 e in the median, and by about 0.3 e at most, in perchlorates, where our DFT code's match a calculation with all the electrons."}, "notes": ["Sites are numbered by element in the order of the structure's list, and are given only where an element's atoms differ by 0.05 e or more.", "A Bader charge is not an oxidation state: in a salt it's usually smaller, and in an alloy it also counts how the atoms share the space.", "Our own script averages the atoms' charges, and gives any maximum of the density on a bond between two like atoms of a non-metal or metalloid to those atoms.", "Electrons between the atoms, as in an electride, count as an atom's unless the density has a maximum there.", "The values leave out spin–orbit coupling.", "The remaining notes are on the crystal's structure and ground state.", "r²SCAN puts the magnetic metals Cr, Fe and Co too low in energy beside many of their compounds, so one that has been made can seem unstable, most of all where that element is among its competing phases.", "r²SCAN can give a metal moments that are too large, or that the real one lacks, and can choose the wrong order."], "values": {"mean_charges_e": {"Co": 0.05, "Pt": -1.11, "Zn": 0.18}, "charges_of_unlike_sites_e": {"Zn1": 0.08, "Zn2": 0.22}, "mean_basin_volumes_Å3": {"Co": 12.8, "Pt": 19.8, "Zn": 12.8}}, "structure": {"cell": {"a": 5.752, "b": 6.944, "c": 10.957}, "sites": [["Co", "4a", 0, 0, 0], ["Pt", "4b", 0, 0, 0.5], ["Zn", "8i", 0, 0, 0.2486], ["Zn", "16j", 0.25, 0.25, 0.1209]], "relaxed_in": "r²SCAN", "starting_structure": "a calculated one from the Alexandria database"}, "ground_state": {"method": "r²SCAN", "program": "our DFT code", "energy_above_hull_meV_per_atom": 93, "magnetic_order": "antiferromagnetic"}, "run_times": {"this_property": ["Our DFT code, r²SCAN single point with Bader charges (32 atoms, 288 k-points, spin-polarised): 3.8 min on 16 vCPUs (Intel Xeon)."]}}